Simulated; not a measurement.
{"formula": "NbPd2Cu", "space_group": "I4/mmm", "property": "electric field gradients and quadrupole couplings", "method": {"name": "r²SCAN", "program": "our DFT code", "known_error": "In our tests on 74 crystals, none a known magnet or with a U, 83 quadrupole couplings lay typically 10% from the measured ones, but small ones can be far off, and in four salts with nearly degenerate d orbitals Fe's Mössbauer splittings were mostly 1.6 to 3 times too large."}, "notes": ["The gradients are for atoms at rest. Vzz is the tensor's principal value of largest size. A coupling is the size of eQVzz/h, for the isotope's tabulated quadrupole moment Q (Stone, IAEA, INDC(NDS)-0833, 2021).", "The gradient at Pd is what is left of large parts that cancel. In our repeats of gradients over 0.3 × 10²¹ V/m² that passed our other checks, our DFT code's and VASP's sizes differed by over a quarter at 3 of 36 sites of Pd and 12 of 55 of Pt.", "The gradients are those of the magnetic state, whose order, uneven filling of the orbitals or slight distortion can give a site a gradient or an asymmetry that the structure's symmetry forbids. Where it makes a site's atoms differ, the largest is given. An NQR line leaves out the hyperfine field of that order, which would split it."], "caution": "Some of these results are doubtful; see the notes after them.", "structure": {"cell": {"a": 3.873, "c": 7.786}, "sites": [["Nb", "2a", 0, 0, 0], ["Pd", "4d", 0, 0.5, 0.25], ["Cu", "2b", 0, 0, 0.5]], "relaxed_in": "r²SCAN", "starting_structure": "a calculated one from the Alexandria database"}, "values": {"sites": {"Nb": {"Vzz_1e21_V_per_m2": 2.81, "asymmetry": 0.0, "isotope": "93Nb", "quadrupole_coupling_size_MHz": 21.7, "highest_NQR_line_MHz": 3.62}, "Pd": {"Vzz_1e21_V_per_m2": -1.16, "asymmetry": 0.0, "isotope": "105Pd", "quadrupole_coupling_size_MHz": 18.5, "highest_NQR_line_MHz": 5.54}, "Cu": {"Vzz_1e21_V_per_m2": -1.11, "asymmetry": 0.0, "Vzz_axis": "along c", "isotope": "63Cu", "quadrupole_coupling_size_MHz": 5.93, "highest_NQR_line_MHz": 2.96}}}, "ground_state": {"method": "r²SCAN", "program": "our DFT code", "energy_above_hull_meV_per_atom": 40, "magnetic_order": "ferromagnetic", "kind_of_order_is_decided_in_this_method": false}, "notes_on_the_results": {"notes": ["By Löwdin's projections, Cu's d orbitals hold 9.69 electrons, and dxy + dx²−y² − (dxz + dyz)/2 − dz² is −0.04, with z along the axis of Vzz. These counts move charge from anions to cations, so they compare only between sites with like neighbours, and to about 0.03 electron. A positive imbalance makes Vzz more positive, but uneven p orbitals, which aren't counted, often outweigh it.", "At Nb and Pd, a coarser mesh of k-points may change the gradient by up to a quarter, or by 0.04 × 10²¹ V/m² where it is small.", "The remaining notes are on the crystal's structure and ground state.", "DFT often gives a metal weak moments that the real one lacks, so this one's may not be real."]}, "run_times": {"this_property": ["Our DFT code, r²SCAN single point with electric field gradients, 2 runs (4 atoms, spin-polarised): 43 s (6,615 k-points) and 95 s (18,000 k-points) on 16 vCPUs (AMD EPYC).", "Our DFT code, r²SCAN single point (4 atoms, 3,456 k-points, spin-polarised): 86 s on 4 vCPUs (AMD EPYC).", "Together these used 43 vCPU-minutes."]}}